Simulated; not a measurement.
{"formula": "Cr2FeGe", "space_group": "Ama2", "property": "orbital make-up of the electronic states", "method": {"name": "r²SCAN, with Löwdin's projections of the states", "program": "our DFT code", "known_error": "In our tests on 61 crystals, our DFT code and VASP agreed within 0.05 eV on a centre and 1 point on a share nine times in ten, but another choice of orbitals often changes a share by 10 to 60% of itself, and typically moves a centre by 0.1 eV, or by 0.3 for an early metal's d and 0.7 for a metal's p."}, "notes": ["Our DFT code projects the states on free atoms' orbitals, made orthogonal by Löwdin's method, and our own script averages over energy, so counts and shares are approximate.", "A shell's centre is the mean energy of the middle 80% of its filled states, over all its element's atoms, and its marks are the means around their 10% and 90% points. Its count includes its share of the bonds, so a formally empty shell has one too.", "Energies are from the Fermi level, and states are counted down to −12 eV, or −17 for Cr 3d, Ge 4s and Ge 4p. A shell may have gaps between its marks, so its centre is a mean and needn't be a level. Weight in a distant band can pull a mark far out, and the centre too.", "Densities of states are of both spins, and are converged to about 5%, except beside narrow peaks and in dips. Those at the Fermi level are averaged over about 0.1 eV, so beside a steep edge they take in its tail.", "The rest of the states lies in shells that aren't named, such as most elements' outer s, or in no orbital, as between the atoms. Most metals' empty p shells aren't projected on, so their neighbours' counts and shares take in part of that weight.", "The remaining notes are on the crystal's structure and ground state.", "r²SCAN puts the magnetic metals Cr, Fe and Co too low in energy beside many of their compounds, so one that has been made can seem unstable, most of all where that element is among its competing phases.", "r²SCAN can give a metal moments that are too large, or that the real one lacks, and can choose the wrong order.", "r²SCAN's large moments on Cr made several metals' volumes over 5% too large in our tests."], "caution": "The crystal's structure or ground state is in some doubt; see the notes after the results.", "structure": {"cell": {"a": 4.608, "b": 6.742, "c": 6.822}, "sites": [["Cr", "4a", 0, 0, 0], ["Cr", "4b", 0.25, 0.1208, 0.3722], ["Fe", "4b", 0.25, 0.3708, 0.1208], ["Ge", "4b", 0.25, 0.2427, 0.7445]], "relaxed_in": "r²SCAN", "starting_structure": "a guess, made by putting other elements into another crystal's structure, and relaxing or resizing it with learned potentials"}, "values": {"filled_shells": {"Cr 3d": {"electrons_per_atom": 5.1, "centre_eV": -2.36, "lower_mark_eV": -4.6, "upper_mark_eV": -0.8}, "Fe 3d": {"electrons_per_atom": 6.8, "centre_eV": -2.68, "lower_mark_eV": -4.6, "upper_mark_eV": -0.8}, "Ge 4s": {"electrons_per_atom": 1.4, "centre_eV": -9.92, "lower_mark_eV": -11.0, "upper_mark_eV": -5.1}, "Ge 4p": {"electrons_per_atom": 3.3, "centre_eV": -4.16, "lower_mark_eV": -6.2, "upper_mark_eV": -1.4}}, "states_at_the_fermi_level_per_eV_per_atom": 0.54, "mean_states_per_eV_per_atom_in_ranges_from_the_fermi_level": {"−1.5 to 0 eV": 0.89, "−0.3 to 0 eV": 0.42, "0 to 0.3 eV": 0.67, "0 to 1.5 eV": 0.85}, "shares_at_the_fermi_level_percent": {"Cr 3d": 47, "Fe 3d": 37, "Ge 4p": 7, "Ge 4s": 1, "the rest": 9}, "states_at_the_fermi_level_per_eV_per_atom_of_its_element": {"Cr 3d": 0.5, "Fe 3d": 0.79, "Ge 4s": 0.027, "Ge 4p": 0.15}}, "ground_state": {"method": "r²SCAN", "program": "our DFT code", "energy_above_hull_meV_per_atom": 123, "magnetic_order": "antiferromagnetic"}, "notes_on_the_results": {"notes": ["Within 1.5 eV of the Fermi level the density of states, per eV and atom and averaged over about 0.1 eV, is highest (1.22) at −1.10 eV. Within 1.5 eV of the Fermi level it is lowest (0.39) at −0.20 eV.", "The remaining notes are on the crystal's structure and ground state.", "In its magnetic order, a distortion shifts atoms by up to 0.10 Å, which is averaged out in the structure that is given."]}, "run_times": {"this_property": ["Our DFT code, r²SCAN single point with density of states (8 atoms, 8×8×8 k-mesh, 14×14×14 k-mesh for the density of states, spin-polarised): 5.9 min on 16 vCPUs (Intel Xeon)."]}}